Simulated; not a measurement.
{"formula": "Mg2VO3", "space_group": "P-3m1", "property": "effective masses", "method": {"name": "r²SCAN+U without spin–orbit coupling or phonons, as the bare bands' conductivity masses, averaged over each edge's carriers at 300 K", "program": "The DFT code and BoltzTraP2 26.3.1"}, "notes": ["A carrier's mass is the harmonic mean over directions.", "The distance to the next band is the least at one k-point, among the states within 0.1 eV of the edge.", "The masses are averaged over magnetic domains.", "The moments are held in their order, which a real crystal may have lost at 300 K. Another order, even of nearly the same energy, can halve or double a heavy mass.", "Values are capped at 50 mₑ. A heavier mass is only rough, and the interpolation's noise can make it far too light.", "The magnetic cell is 4 times as large as the crystal's primitive cell. That folds the bands, so the next band can be the same one, brought from another wavevector.", "These masses can depend strongly on the U, and with the same U two codes differed by a quarter in one of our tests. Real carriers in such a crystal may hop as small polarons, which are left out.", "The remaining notes are on the crystal's structure and ground state.", "In our tests on oxides, the gap in r²SCAN with a U missed measured ones by 0.5 eV on average, and was about as often too wide as too narrow.", "r²SCAN+U can choose the wrong magnetic order, or give one to a crystal that really has none."], "caution": "Some of these results are doubtful; see the notes after them.", "values": {"electron_mass_mₑ": 0.4, "electron_masses_by_direction_mₑ": {"in the ab plane": 0.4, "along c": 0.4}, "electron_density_of_states_mass_mₑ": 0.39, "effective_density_of_conduction_states_at_300_K_per_cm3": 6.1e+18, "distance_to_the_next_conduction_band_of_its_spin_eV": 0.99, "hole_mass_mₑ": 6.6, "hole_masses_by_direction_mₑ": {"in the ab plane": 4.4, "along c": "over 50"}, "hole_density_of_states_mass_mₑ": 11, "effective_density_of_valence_states_at_300_K_per_cm3": 9.8e+20, "distance_to_the_next_valence_band_of_its_spin_eV": 0.0}, "structure": {"cell": {"a": 2.983, "c": 7.427}, "sites": [["Mg", "2d", "1/3", "2/3", 0.3367], ["V", "1a", 0, 0, 0], ["O", "1b", 0, 0, 0.5], ["O", "2d", "1/3", "2/3", 0.8229]], "relaxed_in": "r²SCAN+U (U = 1 eV on V)", "starting_structure": "a calculated one from the Open Quantum Materials Database"}, "ground_state": {"method": "r²SCAN+U", "program": "dft", "energy_above_hull_meV_per_atom": 0, "magnetic_order": "antiferromagnetic"}, "notes_on_the_results": {"notes": ["Holes: 4.43 mₑ in the ab plane and 200 along c, with a harmonic mean of 6.58. Their density-of-states mass, with all bands and valleys, is 11.5 mₑ. At the edge's own wavevector, the next band of its spin lies 0.02 eV lower. Among the states within 0.1 eV of the edge, that vertical distance falls to zero.", "The remaining notes are on the crystal's structure and ground state.", "The lowest calculated mixture of competing phases rests on the fitted energy of V, with which that metal's compounds are usually off by 0.1 eV for each of its atoms, and seldom by over 0.3. Alloys and other metal-rich compounds of V are left out in r²SCAN+U, and one of them might lower the mixture.", "A non-collinear magnetic order, of which none was calculated, is likely to be lower.", "In its magnetic order, a distortion strains the crystal by up to 0.3% and shifts atoms by up to 0.05 Å, which is averaged out in the structure that is given."], "on_the_method": {"known_error": "We have no test on magnets or on bands as narrow as its holes', whose masses depend strongly on the functional and the U, and whose real carriers often hop as small polarons."}}, "run_times": {"this_property": ["r²SCAN+U single point with band energies, 7 runs (24 atoms, 144 k-points, spin-polarised): from 17 s (bands at 1 k-point) to 1.7 min (bands at 320 k-points) on 16 vCPUs (AMD EPYC), summing to 7.8 min.", "BoltzTraP2, band interpolation and Boltzmann transport (24 atoms, 10 bands, 557 irreducible k-points): 34 s on 4 vCPUs (AMD EPYC).", "Together these used 2.1 vCPU-hours."]}}